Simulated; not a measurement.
{"material": "V₃Si on InGaAs₂(001)", "family": "semiconductors under one contact", "design": {"semiconductor": "InGaAs2", "face": "(001)", "contact": "V3Si"}, "name": "V₃Si on InGaAs₂(001)", "semiconductor": "InGaAs2", "semiconductor_face": "(001)", "contact": "V3Si", "contact_structure": "A15", "contact_space_group": "Pm-3n", "spin": "none, so any magnetic order is left out", "terminating_element": null, "segregated_element": null, "method": "Periodic cells of alternating semiconductor and contact, each with two interfaces and its own orientation of the contact, which takes the strain. The learned potential PET-MAD chose each cell's endings and arrangement. Our DFT code then relaxed all but the semiconductor's middle in r²SCAN (PAW, 480 eV). A barrier joins r²SCAN's Fermi level to the bulk's HSE06 band edges through the electrostatic potential in that middle, with spin–orbit coupling in the valence edge. It and the interface energy are means of the cell's two interfaces. The interface energy is against the bulk semiconductor and the strained contact, whose strain energy is the learned potential's, at the chemical potentials given, which are in the middle of any range that is left free, and against the pure element for any added atoms. That with no reservoir has each cell at the potentials that favour it least, of those that the two crystals allow with the difference between the two mixed elements held as given. A relaxation has settled once its forces are under 0.12 eV/Å and the next step promises under 0.03 eV, or once they are under 0.35 eV/Å and two steps have gained under 0.03 eV.", "check_against_measurements": {"summary": "The calculated electron barriers were compared with 84 published values, for cleanly laid metals and a few silicides on 16 semiconductors, and their difference between two semiconductors under one contact was 0.42 eV off (root mean square), or 0.38 eV without two partly finished cases. Diamond, SiC, GaN and ZnO were then set aside, as their barriers had been 0.6 to 1.2 eV off in separate checks of changing the contact, and on the other eleven it was 0.30 eV off, against 0.58 eV for predicting none, with barriers that were 0.16 eV too low on average, and nearly 0.4 eV on ZnS, ZnTe and CdTe. The difference between two contacts on one III–V crystal was worse than predicting none, and so was that between two nitrides or other such compounds on Si or Ge. On Ge, counting a later comparison, six of the seven contacts that were calculated under 0.35 eV measure 0.49 to 0.60. The ordered alloys, InAs, GaSb, AlSb, AlP, BP, BAs, BeTe, CdSe, the polar faces of CdS, compound contacts on any of these but Si and Ge, hole barriers, interface energies and the effect of changing the face are unchecked.", "properties": {"electron barrier": {"bar": "missed, with an error in a change of 0.42 eV, against a bar of 0.40 and 1.50 for predicting no change, once two partly finished cases are counted", "least_change_taken_as_resolved": "0.45 eV"}}, "failed": {"a barrier's change between two contacts on one III–V crystal": "an error in a change of 0.22 eV, against a bar of 0.40 and 0.17 for predicting no change", "a barrier's change between two nitrides or other such compounds on Si or Ge": "an error in a change of 0.36 eV, against a bar of 0.40 and 0.26 for predicting no change"}}, "notes": ["with one cell, the barrier is that of the arrangement found, and another search could give a different one", "arsenic's chemical potential is against its layers as r²SCAN relaxed them, which lie much further apart than in grey arsenic", "every interface is clean and at 0 K; the search lets the outer 3 to 4 Å of each crystal mix, which for a reactive metal can take up most or all of the contact, as that may be only 11 Å thick", "the search is short and can miss the lowest arrangement, and the barriers have no image lowering or band bending", "the k-mesh is shifted to leave out the zone's centre, so states at a band's very edge aren't sampled; a negative barrier means that the Fermi level lies in the band, and its size is rough", "VASP supplied the band edges' small steps from the k-mesh to the true extrema, and the spin–orbit shift", "the two mixed elements' chemical potentials differ as the energies of formation of InAs and GaAs do, or as nearly as the contact allows", "InGaAs₂ is an ordered crystal, which stands for the alloy with equal parts"], "caution": "Some of these results are doubtful; see the notes after them.", "electron_barrier_eV": -0.01, "hole_barrier_eV": 0.53, "hse06_band_gap_eV": 0.52, "interface_energy_J_per_m2": 1.06, "interface_energy_with_no_reservoir_J_per_m2": 1.42, "values_are": "means over the cells", "cells_without_a_result": 0, "barrier_standard_error_eV": 0.14, "barrier_standard_error_is": "from the difference between a cell's two interfaces", "chemical_potentials_against_the_elements_eV": {"In": -0.36, "Ga": -0.49, "As": -0.36, "V": -0.34, "Si": -1.01}, "cells": [{"contact_face": "(100)", "contact_strains_percent": [-0.7, -0.7], "area_angstrom2": 86.3, "formula": "As48Ga21In20Si20V64", "electron_barrier_eV": -0.01, "hole_barrier_eV": 0.53, "interface_energy_J_per_m2": 1.06, "rough_electron_barriers_at_the_semiconductors_upper_and_lower_faces_from_the_field_in_its_middle_eV": [0.13, -0.15], "k_mesh": [4, 4, 1], "largest_force_eV_per_angstrom": 0.111, "relaxation_settled": true, "thickest_mixed_layer_angstrom": 0.0, "contact_atoms": 84, "contact_atoms_over_3.6_angstrom_from_the_semiconductors": 52, "structure_from_the_learned_potential": {"lattice_angstrom": [[4.154, 8.308, 0.0], [-8.308, 4.154, 0.0], [-1.962, -3.332, 38.434]], "species": ["V", "V", "V", "V", "V", "Si", "Si", "V", "V", "Si", "V", "Si", "V", "V", "V", "V", "V", "V", "V", "V", "As", "As", "Ga", "As", "As", "As", "As", "In", "In", "In", "In", "In", "As", "As", "As", "As", "As", "Ga", "Ga", "Ga", "Ga", "Ga", "As", "As", "As", "As", "As", "In", "In", "In", "In", "In", "As", "As", "As", "As", "As", "Ga", "Ga", "Ga", "Ga", "Ga", "As", "As", "As", "As", "As", "In", "In", "In", "In", "In", "As", "As", "As", "As", "As", "Ga", "Ga", "Ga", "Ga", "Ga", "As", "As", "As", "As", "As", "In", "In", "In", "In", "In", "As", "As", "As", "As", "As", "Ga", "Ga", "Ga", "Ga", "Ga", "As", "As", "As", "As", "As", "As", "As", "V", "V", "V", "V", "V", "V", "V", "V", "Si", "V", "Si", "Si", "V", "Si", "V", "V", "V", "V", "V", "V", "V", "V", "V", "V", "V", "V", "V", "V", "Si", "Si", "Si", "Si", "V", "V", "V", "V", "V", "V", "V", "V", "V", "V", "V", "V", "Si", "Si", "Si", "Si", "V", "V", "V", "V", "V", "V", "V", "V", "V", "V", "V", "V", "Si", "Si", "Si", "Si"], "cartesian_positions_angstrom": [[-1.83, 2.552, -15.6], [0.261, 6.711, -15.553], [-3.908, 8.777, -15.523], [-5.975, 4.63, -15.54], [0.829, 2.533, -14.734], [-0.708, 4.582, -14.685], [1.234, 8.833, -14.631], [-4.458, 2.545, -14.606], [1.831, 4.565, -14.583], [-2.873, 10.875, -14.56], [-1.311, 8.799, -14.547], [-4.89, 6.666, -14.497], [-3.347, 4.632, -14.458], [2.796, 6.715, -14.435], [-2.306, 6.711, -14.425], [-0.301, 0.524, -14.374], [-3.883, 8.806, -13.221], [0.276, 6.692, -13.182], [-6.034, 4.632, -13.087], [-1.834, 2.545, -13.093], [-1.622, 5.044, -12.462], [0.556, 2.29, -12.42], [-3.909, 11.374, -12.347], [-4.084, 3.374, -12.336], [2.058, 8.361, -12.3], [2.171, 5.129, -12.269], [-1.703, 8.144, -12.139], [-2.018, 10.523, -10.596], [-2.018, 2.229, -10.334], [-6.26, 5.562, -10.317], [-2.114, 6.317, -10.166], [2.14, 6.536, -10.027], [-0.026, 10.392, -8.775], [-4.247, 6.263, -8.7], [0.032, 2.01, -8.66], [-3.988, 10.406, -8.653], [-0.015, 6.269, -8.605], [-4.144, 4.148, -7.338], [-4.172, 8.338, -7.288], [0.005, -0.005, -7.234], [0.031, 4.11, -7.29], [-0.027, 8.372, -7.28], [-6.201, 4.156, -5.926], [2.082, 4.156, -5.923], [2.059, 8.311, -5.924], [-2.073, 4.147, -5.959], [-2.094, 8.311, -5.93], [-2.077, 10.385, -4.323], [-6.231, 6.231, -4.323], [2.077, 6.231, -4.323], [-2.077, 2.077, -4.323], [-2.077, 6.231, -4.323], [-4.154, 2.077, -2.726], [-4.154, 6.231, -2.726], [-4.154, 10.385, -2.726], [0.0, 2.077, -2.726], [0.0, 6.231, -2.726], [-4.154, 4.154, -1.363], [-4.154, 8.308, -1.363], [0.0, 0.0, -1.363], [0.0, 4.154, -1.363], [0.0, 8.308, -1.363], [-6.231, 4.154, 0.0], [2.077, 4.154, 0.0], [2.077, 8.308, 0.0], [-2.077, 4.154, 0.0], [-2.077, 8.308, 0.0], [-2.077, 10.385, 1.597], [-6.231, 6.231, 1.597], [2.077, 6.231, 1.597], [-2.077, 2.077, 1.597], [-2.077, 6.231, 1.597], [-4.154, 2.077, 3.195], [-4.154, 6.231, 3.195], [-4.154, 10.385, 3.195], [0.0, 2.077, 3.195], [0.0, 6.231, 3.195], [-4.154, 4.154, 4.557], [-4.154, 8.308, 4.557], [0.0, 0.0, 4.557], [0.0, 4.154, 4.557], [0.0, 8.308, 4.557], [-6.209, 4.187, 5.967], [2.078, 4.204, 5.895], [2.059, 8.262, 5.925], [-2.086, 4.164, 5.95], [-2.07, 8.23, 5.894], [-2.023, 10.303, 7.438], [-2.076, 2.035, 7.477], [-6.171, 6.355, 7.536], [2.028, 6.211, 7.587], [-2.092, 6.23, 7.607], [-0.007, 2.098, 9.062], [-4.092, 10.329, 9.04], [-4.131, 2.054, 9.123], [-0.041, 6.122, 9.262], [-4.153, 6.407, 9.274], [-7.46, 4.144, 9.96], [-4.951, 4.221, 10.128], [0.115, 8.295, 10.528], [-0.612, 3.968, 10.623], [-4.118, 8.546, 10.797], [-1.687, 8.927, 12.292], [2.168, 5.997, 12.273], [-1.917, 0.987, 12.384], [1.039, 3.249, 12.423], [-3.989, 4.048, 12.418], [-3.658, 12.18, 12.47], [-1.598, 5.969, 12.526], [-1.6, 3.432, 13.118], [0.399, 7.597, 13.122], [-3.835, 9.686, 13.167], [-5.917, 5.416, 13.296], [2.925, 7.537, 14.436], [-0.145, 1.321, 14.489], [-3.259, 5.46, 14.496], [-2.215, 7.552, 14.517], [-4.788, 7.514, 14.565], [-1.182, 9.628, 14.584], [1.371, 9.637, 14.635], [-0.629, 5.437, 14.663], [1.922, 5.388, 14.584], [-2.712, 11.658, 14.695], [-4.314, 3.36, 14.707], [0.886, 3.364, 14.778], [-1.708, 3.38, 15.619], [-5.857, 5.452, 15.616], [0.373, 7.538, 15.598], [-3.801, 9.598, 15.597], [2.433, 9.082, 16.86], [-1.703, 11.162, 16.952], [0.379, 4.926, 16.952], [-3.788, 7.023, 16.893], [0.366, 10.126, 16.925], [-3.796, 12.19, 16.894], [-1.704, 5.98, 16.878], [-5.84, 8.041, 16.919], [2.445, 6.496, 16.845], [-1.712, 8.568, 16.874], [0.35, 2.303, 16.941], [-3.773, 4.435, 16.911], [0.369, 7.524, 18.033], [-3.795, 9.605, 18.04], [-1.713, 3.379, 18.059], [-5.858, 5.451, 18.074], [2.961, 7.515, 19.206], [-1.197, 9.597, 19.24], [0.885, 3.372, 19.266], [-3.275, 5.45, 19.248], [-0.148, 1.295, 19.246], [-4.304, 3.38, 19.255], [1.927, 5.457, 19.23], [-2.231, 7.541, 19.233], [1.403, 9.603, 19.224], [-2.751, 11.678, 19.247], [-0.677, 5.453, 19.24], [-4.83, 7.53, 19.256], [0.361, 7.532, 20.42], [-3.782, 9.601, 20.436], [-1.71, 3.373, 20.429], [-5.862, 5.448, 20.447], [2.466, 9.071, 21.491], [-1.707, 11.163, 21.609], [0.355, 4.932, 21.592], [-3.801, 7.016, 21.579], [0.371, 10.125, 21.577], [-3.757, 12.185, 21.574], [-1.724, 5.979, 21.536], [-5.868, 8.044, 21.619], [2.426, 6.456, 21.553], [-1.706, 8.58, 21.594], [0.371, 2.343, 21.608], [-3.788, 4.406, 21.613]]}, "structure_relaxed_in_r2scan": {"lattice_angstrom": [[4.154, 8.308, 0.0], [-8.308, 4.154, 0.0], [-1.973, -3.333, 38.43]], "species": ["V", "V", "V", "V", "V", "Si", "Si", "V", "V", "Si", "V", "Si", "V", "V", "V", "V", "V", "V", "V", "V", "As", "As", "Ga", "As", "As", "As", "As", "In", "In", "In", "In", "In", "As", "As", "As", "As", "As", "Ga", "Ga", "Ga", "Ga", "Ga", "As", "As", "As", "As", "As", "In", "In", "In", "In", "In", "As", "As", "As", "As", "As", "Ga", "Ga", "Ga", "Ga", "Ga", "As", "As", "As", "As", "As", "In", "In", "In", "In", "In", "As", "As", "As", "As", "As", "Ga", "Ga", "Ga", "Ga", "Ga", "As", "As", "As", "As", "As", "In", "In", "In", "In", "In", "As", "As", "As", "As", "As", "Ga", "Ga", "Ga", "Ga", "Ga", "As", "As", "As", "As", "As", "As", "As", "V", "V", "V", "V", "V", "V", "V", "V", "Si", "V", "Si", "Si", "V", "Si", "V", "V", "V", "V", "V", "V", "V", "V", "V", "V", "V", "V", "V", "V", "Si", "Si", "Si", "Si", "V", "V", "V", "V", "V", "V", "V", "V", "V", "V", "V", "V", "Si", "Si", "Si", "Si", "V", "V", "V", "V", "V", "V", "V", "V", "V", "V", "V", "V", "Si", "Si", "Si", "Si"], "cartesian_positions_angstrom": [[-1.824, 2.55, -15.57], [0.273, 6.698, -15.535], [-3.898, 8.787, -15.533], [-5.972, 4.629, -15.539], [0.839, 2.533, -14.704], [-0.694, 4.572, -14.645], [1.247, 8.822, -14.606], [-4.421, 2.536, -14.596], [1.837, 4.581, -14.583], [-2.845, 10.864, -14.547], [-1.297, 8.782, -14.538], [-4.875, 6.679, -14.49], [-3.341, 4.625, -14.459], [2.818, 6.694, -14.445], [-2.287, 6.698, -14.431], [-0.277, 0.514, -14.433], [-3.816, 8.874, -13.136], [0.318, 6.676, -13.169], [-6.011, 4.616, -13.07], [-1.822, 2.524, -13.094], [-1.661, 5.062, -12.458], [0.581, 2.235, -12.387], [-3.896, 11.392, -12.347], [-4.093, 3.345, -12.315], [2.137, 8.325, -12.288], [2.205, 5.032, -12.237], [-1.645, 8.187, -12.112], [-2.061, 10.562, -10.557], [-2.026, 2.235, -10.34], [-6.275, 5.482, -10.267], [-2.148, 6.351, -10.198], [2.086, 6.503, -10.047], [-0.035, 10.386, -8.758], [-4.262, 6.267, -8.691], [0.019, 2.025, -8.649], [-4.038, 10.415, -8.641], [-0.058, 6.256, -8.596], [-4.148, 4.15, -7.338], [-4.183, 8.344, -7.291], [-0.018, -0.002, -7.236], [0.019, 4.115, -7.286], [-0.04, 8.362, -7.282], [-6.214, 4.157, -5.927], [2.072, 4.158, -5.918], [2.041, 8.31, -5.916], [-2.08, 4.148, -5.947], [-2.105, 8.311, -5.923], [-2.077, 10.385, -4.323], [-6.231, 6.231, -4.323], [2.077, 6.231, -4.323], [-2.077, 2.077, -4.323], [-2.077, 6.231, -4.323], [-4.154, 2.077, -2.726], [-4.154, 6.231, -2.726], [-4.154, 10.385, -2.726], [0.0, 2.077, -2.726], [0.0, 6.231, -2.726], [-4.154, 4.154, -1.363], [-4.154, 8.308, -1.363], [0.0, 0.0, -1.363], [0.0, 4.154, -1.363], [0.0, 8.308, -1.363], [-6.231, 4.154, 0.0], [2.077, 4.154, 0.0], [2.077, 8.308, 0.0], [-2.077, 4.154, 0.0], [-2.077, 8.308, 0.0], [-2.077, 10.385, 1.597], [-6.231, 6.231, 1.597], [2.077, 6.231, 1.597], [-2.077, 2.077, 1.597], [-2.077, 6.231, 1.597], [-4.154, 2.077, 3.195], [-4.154, 6.231, 3.195], [-4.154, 10.385, 3.195], [0.0, 2.077, 3.195], [0.0, 6.231, 3.195], [-4.154, 4.154, 4.557], [-4.154, 8.308, 4.557], [0.0, 0.0, 4.557], [0.0, 4.154, 4.557], [0.0, 8.308, 4.557], [-6.212, 4.19, 5.965], [2.077, 4.216, 5.889], [2.059, 8.272, 5.922], [-2.087, 4.17, 5.929], [-2.072, 8.242, 5.887], [-2.043, 10.305, 7.451], [-2.095, 2.054, 7.475], [-6.173, 6.367, 7.529], [2.023, 6.225, 7.587], [-2.099, 6.23, 7.584], [-0.018, 2.113, 9.048], [-4.113, 10.323, 9.059], [-4.144, 2.055, 9.126], [-0.059, 6.123, 9.24], [-4.148, 6.409, 9.255], [-7.466, 4.157, 9.963], [-4.962, 4.229, 10.146], [0.067, 8.282, 10.516], [-0.541, 3.986, 10.637], [-4.107, 8.486, 10.807], [-1.648, 9.013, 12.278], [2.165, 5.982, 12.242], [-1.858, 0.976, 12.395], [1.19, 3.438, 12.399], [-3.959, 4.033, 12.406], [-3.694, 12.213, 12.477], [-1.662, 5.984, 12.516], [-1.561, 3.446, 13.121], [0.415, 7.625, 13.103], [-3.817, 9.686, 13.136], [-5.896, 5.406, 13.266], [2.925, 7.53, 14.471], [-0.141, 1.299, 14.55], [-3.245, 5.45, 14.493], [-2.208, 7.558, 14.49], [-4.789, 7.502, 14.549], [-1.169, 9.638, 14.586], [1.363, 9.637, 14.628], [-0.623, 5.433, 14.622], [1.92, 5.39, 14.591], [-2.707, 11.648, 14.69], [-4.318, 3.35, 14.69], [0.868, 3.337, 14.753], [-1.701, 3.373, 15.61], [-5.861, 5.444, 15.612], [0.375, 7.529, 15.57], [-3.815, 9.597, 15.568], [2.438, 9.07, 16.839], [-1.716, 11.162, 16.939], [0.367, 4.916, 16.912], [-3.796, 7.008, 16.861], [0.369, 10.116, 16.91], [-3.791, 12.181, 16.883], [-1.694, 5.968, 16.84], [-5.833, 8.033, 16.883], [2.442, 6.487, 16.853], [-1.713, 8.561, 16.872], [0.358, 2.304, 16.953], [-3.771, 4.417, 16.922], [0.366, 7.525, 18.049], [-3.794, 9.594, 18.043], [-1.706, 3.37, 18.075], [-5.852, 5.433, 18.076], [2.96, 7.509, 19.208], [-1.192, 9.594, 19.244], [0.882, 3.37, 19.275], [-3.268, 5.446, 19.243], [-0.152, 1.287, 19.236], [-4.311, 3.37, 19.266], [1.925, 5.453, 19.238], [-2.24, 7.527, 19.22], [1.406, 9.6, 19.221], [-2.75, 11.666, 19.255], [-0.677, 5.45, 19.23], [-4.831, 7.521, 19.247], [0.365, 7.526, 20.398], [-3.79, 9.597, 20.414], [-1.707, 3.367, 20.426], [-5.872, 5.439, 20.429], [2.456, 9.077, 21.521], [-1.71, 11.156, 21.634], [0.357, 4.928, 21.607], [-3.81, 7.006, 21.6], [0.376, 10.113, 21.608], [-3.754, 12.178, 21.595], [-1.712, 5.97, 21.564], [-5.87, 8.034, 21.635], [2.43, 6.464, 21.544], [-1.708, 8.569, 21.576], [0.372, 2.333, 21.599], [-3.792, 4.404, 21.61]]}}], "notes_on_the_results": {"notes": ["in cell 1 the two interfaces together are rich in the semiconductor's anions, as the search could choose among a face's endings and add atoms; a real contact with fewer to draw on could have another barrier", "at electron barriers under 0.17 eV the Fermi level is inside r²SCAN's own conduction band, whose electrons may hold the barrier up", "the search could add or remove atoms at the chemical potentials given, as if from a reservoir, and the interface energy includes what that gained; had the two crystals been their only source, with pure elements left over or the alloy's proportions shifted, the same cells would give 1.42 J/m², or less if those elements reacted in turn", "along (001) this ordered alloy is a stack of pure planes, and the search tried only three of each face's four endings, so which parent compound's layer meets the contact, and a surplus of up to a plane, may come from that limit or from only a slight preference", "the calculated gap is 0.2 to 0.4 eV narrower than the measured one"]}, "run_times": ["structure search with the learned potential PET-MAD (173 atoms): 1,267 s on 16 vCPUs (AMD EPYC).", "r²SCAN relaxation in our DFT code (173 atoms): 415 s on 16 vCPUs (Intel Xeon).", "r²SCAN single point in our DFT code (173 atoms): 455 s on 60 vCPUs (AMD EPYC)."]}